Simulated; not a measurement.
{"formula": "K2CuSi4O10", "space_group": "P2_1/m", "property": "magnetic ground state among collinear orders", "method": {"name": "r²SCAN+U (U = 3 eV on Cu)", "program": "dft", "known_error": "It can choose the wrong order, or give one to a crystal that really has none, and on three antiferromagnets of divalent Cu in our tests, r²SCAN with a U made the strongest coupling 1.3 to 1.9 times the measured one. Its competing phases and elements may have used any of our builds. Put on one zero, their energies agreed within 0.13 meV per atom in nine of ten, but about one magnetic run in fifty ended in another state."}, "notes": ["The moments are spins alone, and a site's is that within a sphere whose radius is about 0.4 of its atom's shortest bond.", "A label such as O5 counts that element's sites, in the structure's order.", "In our tests on ten oxides and oxychlorides of divalent Cu, the gap in r²SCAN with a U missed measured ones by 0.4 eV on average, and was from 1.0 too narrow to 0.4 too wide."], "caution": "Some of these results are doubtful; see the notes after them.", "structure": {"cell": {"a": 11.054, "b": 8.245, "c": 11.303, "beta": 111}, "sites": [["K", "2e", 0.0227, 0.25, 0.4563], ["K", "2e", 0.4177, 0.25, 0.4131], ["K", "2e", 0.536, 0.25, 0.0294], ["K", "2e", 0.9435, 0.25, 0.0577], ["Cu", "4f", 0.211, 0.5041, 0.7868], ["Si", "4f", 0.0967, 0.5559, 0.2616], ["Si", "4f", 0.2475, 0.0589, 0.0877], ["Si", "4f", 0.2728, 0.558, 0.5357], ["Si", "4f", 0.4865, 0.0655, 0.7507], ["O", "2e", 0.2067, 0.25, 0.0635], ["O", "2e", 0.5439, 0.25, 0.768], ["O", "2e", 0.6905, 0.25, 0.4621], ["O", "2e", 0.9211, 0.25, 0.7264], ["O", "4f", 0.0295, 0.5426, 0.7506], ["O", "4f", 0.1407, 0.5227, 0.14], ["O", "4f", 0.1752, 0.515, 0.605], ["O", "4f", 0.2188, 0.0036, 0.3882], ["O", "4f", 0.2504, 0.5346, 0.9671], ["O", "4f", 0.3882, 0.0562, 0.205], ["O", "4f", 0.3946, 0.031, 0.8276], ["O", "4f", 0.4144, 0.033, 0.5977]], "relaxed_in": "r²SCAN+U (U = 3 eV on Cu)", "starting_structure": "a measured one from the Crystallography Open Database"}, "values": {"magnetic_order": "antiferromagnetic", "kind_of_order_is_decided_in_this_method": false, "net_moment_μB_per_formula_unit": 0.0, "site_moments_μB": {"Cu": [0.74, -0.74], "O5": [0.05, -0.05], "O7": [0.05, -0.05], "O9": [0.05, -0.05], "O11": [0.05, -0.05]}, "list_of_orders": [{"order": "spins opposed in all of the Cu–Cu pairs at 4.05 Å, none at 6.48 Å and all at 7.82 Å", "energy_meV_per_magnetic_atom": -0.3}, {"order": "spins opposed in all of the Cu–Cu pairs at 4.05 Å, half at 6.48 Å and all at 7.82 Å", "energy_meV_per_magnetic_atom": -0.3}, {"order": "the ground state's order (spins opposed in all of the Cu–Cu pairs at 4.05 Å, all at 6.48 Å and all at 7.82 Å)", "energy_meV_per_magnetic_atom": -0.3}, {"order": "spins opposed in none of the Cu–Cu pairs at 4.05 Å, none at 6.48 Å and all at 7.82 Å", "energy_meV_per_magnetic_atom": -0.2}, {"order": "parallel spins", "energy_meV_per_magnetic_atom": 0}]}, "ground_state": {"method": "r²SCAN+U", "program": "dft", "energy_above_hull_meV_per_atom": 0}, "notes_on_the_results": {"notes": ["By their coarse meshes of k-points, the list's energies can be several meV off.", "The lowest orders that were compared lie within 1 meV per magnetic atom of each other, so in this method the crystal would order only below about 10 K, if at all, unless other pairs of spins couple more strongly.", "The magnetic order is undecided, since the lowest states are too close to rank with confidence. One of them has a net moment of 0.5 μB per formula unit, and the values are for another. Spins are opposed in all of the Cu–Cu pairs at 4.05 Å and in all at 4.19 Å. The spins form alternating (011) layers, 3.3 Å apart.", "This is the lowest state found from 20 collinear starts. The list's distances and energies, per Cu, are from rougher runs with fewer k-points, on the structure relaxed from parallel spins. With the full k-points, and relaxed only where that promised a gain, this state lies 0.3 meV per Cu below parallel spins. Relaxing this order promised next to no gain, so its structure is the one to which the parallel start relaxed. The gap depends on the order: in r²SCAN+U and on the same k-points, another state, with a net moment of 0.5 μB per formula unit, has a gap that is 0.11 eV narrower. The list leaves out further states, from −0.2 up.", "The electrons with a U may settle in several states, and this is the lowest that a search found in this cell."]}}